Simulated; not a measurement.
{"material": "amorphous Ca₄₀Al₃₈Si₂₂ oxide", "nominal_atomic_percent": {"Al": 15.77, "Ca": 16.6, "O": 58.51, "Si": 9.13}, "how_its_cells_were_made": "The learned potential PET-MAD-S 1.6 cooled 6 melts of about 101 atoms (starting temperature 3800 to 4000 K) at 83 to 88 K/ps, with its pressure corrected to DFT's, to 45% of their starting temperature, and then to 300 K in a few ps. VASP, in r²SCAN+rVV10 without spin, then relaxed each glass's atoms and volume at 0 K. Springs kept the hot anions from pairing. So fast a quench leaves more disorder than a real glass has, and the composition may really crystallise or unmix.", "cell": "Number 6 of 6. One cell's values scatter about the glass's.", "atoms_in_the_cell": {"Al": 16, "Ca": 17, "O": 59, "Si": 9}, "structure": {"method": "A learned potential's quench, last relaxed in r²SCAN+rVV10 by our DFT code.", "cubic_cell_side_angstrom": 10.955, "positions_angstrom": {"Al": [[2.44, 10.05, 1.6], [3.1, 2.49, 7.78], [3.55, 10.39, 5.5], [8.84, 6.59, 0.22], [4.87, 10.44, 10.9], [7.98, 2.31, 7.51], [7.24, 7.12, 2.72], [5.62, 8.14, 8.99], [5.32, 1.93, 5.42], [9.51, 1.58, 5.12], [1.7, 1.34, 4.05], [3.62, 10.4, 8.12], [2.46, 7.9, 3.93], [0.02, 2.97, 7.75], [6.33, 4.73, 1.17], [4.68, 5.91, 3.69]], "Ca": [[2.81, 4.29, 5.48], [5.69, 9.94, 3.25], [3.81, 7.27, 1.09], [0.76, 5.66, 10.27], [6.93, 10.67, 7.13], [10.25, 0.45, 2.31], [5.65, 7.78, 5.89], [2.28, 1.66, 10.56], [9.09, 7.91, 8.21], [9.07, 10.7, 10.07], [2.58, 7.33, 8.19], [5.8, 4.93, 7.17], [10.62, 8.03, 2.49], [6.8, 1.85, 10.9], [1.77, 4.3, 2.18], [4.2, 1.9, 2.39], [0.58, 9.95, 6.8]], "O": [[2.48, 2.9, 3.74], [7.54, 6.31, 6.19], [3.76, 8.86, 4.62], [0.45, 3.39, 0.51], [3.38, 3.52, 9.19], [10.42, 4.55, 8.4], [8.63, 6.82, 3.7], [8.94, 3.68, 10.37], [10.7, 9.6, 0.76], [4.86, 6.95, 8.0], [2.94, 6.27, 3.36], [8.49, 8.3, 10.67], [1.58, 3.0, 7.05], [4.2, 9.68, 1.4], [5.83, 2.87, 3.98], [9.24, 10.89, 5.86], [7.17, 3.33, 1.77], [7.82, 1.15, 8.79], [9.46, 9.71, 3.51], [5.86, 7.79, 10.74], [9.62, 2.42, 6.71], [10.82, 9.78, 9.08], [0.9, 7.8, 4.77], [9.43, 1.45, 0.51], [4.47, 9.53, 9.4], [10.94, 1.59, 4.15], [3.27, 3.35, 0.86], [10.19, 5.93, 5.63], [7.09, 9.6, 5.0], [7.02, 8.73, 8.16], [1.96, 8.55, 2.36], [4.51, 0.63, 4.47], [6.86, 1.84, 6.29], [1.37, 7.85, 10.18], [5.01, 5.28, 2.11], [5.75, 7.31, 3.58], [1.99, 10.32, 10.84], [7.5, 6.08, 1.27], [10.86, 2.07, 9.3], [1.87, 5.98, 6.46], [0.24, 7.69, 7.39], [2.64, 9.31, 7.2], [7.23, 8.69, 1.94], [9.16, 8.31, 5.79], [4.77, 10.65, 6.82], [8.63, 6.08, 9.49], [6.7, 10.28, 10.87], [6.45, 0.96, 2.27], [1.99, 0.57, 2.41], [10.37, 6.36, 0.92], [1.98, 0.19, 5.34], [3.08, 5.66, 10.66], [5.53, 4.26, 10.61], [7.75, 3.97, 8.07], [4.57, 1.16, 0.03], [4.31, 2.86, 6.56], [2.86, 0.94, 8.49], [8.41, 1.95, 3.81], [4.74, 5.51, 5.35]], "Si": [[0.57, 6.82, 6.07], [10.2, 2.65, 10.71], [3.87, 4.22, 10.58], [0.72, 9.32, 10.42], [8.8, 6.73, 5.32], [8.71, 9.64, 4.91], [7.03, 2.27, 3.03], [7.07, 8.76, 0.35], [8.91, 4.58, 9.0]]}}, "density": {"method": "The volume that VASP's r²SCAN+rVV10 gave after the learned potential's quench.", "known_error": "It was 4% from the measured density (root mean square) in 45 oxide glasses and dense films.", "g_per_cm3": 2.92}, "thermal_conductivity": {"method": "Calculated by the harmonic theory of Allen and Feldman, in r²SCAN+rVV10 without spin, by our plane-wave PAW DFT code. That relaxed the cell's atoms again at its volume, to 0.003 eV/Å, and found its force constants by perturbation theory, at 500 eV and Γ. They were interpolated to 4×4×4 wavevectors, with the long-ranged forces of the Born charges. A mode's diffusivity sums its couplings to the others by the heat flux, and we gave that sum's delta function a Gaussian's standard deviation of 1.2 meV, which is four spacings of the lower half of the modes. The modes have Bose–Einstein statistics, and the structure is frozen at every temperature. Anharmonicity, the long free paths of sound waves, any electrons' heat and a film's interfaces are left out.", "known_error": "It usually reads low, and it failed its check on films. For about 55 bulk oxide glasses at room temperature, it gave a median 0.8 of the measured value, and 0.65 to 1.1 for eight in ten. About a quarter of those were measured as diffusivities, which we multiplied by our own heat capacities. For 19 oxide and nitride films the median was 0.8 too, but that range was 0.5 to 1.6, and it predicted the changes between one laboratory's films no better than assuming none. In–Zn and In–Ga–Zn oxides read 0.45 to 0.75, and no oxide of Hf or Zr could be checked. Other temperatures are nearly unchecked, and the cold values can be much lower still, as Si₃N₄'s was at 100 K.", "cautions": ["Some of these results are doubtful; see the notes after them."], "at_300_k_w_per_m_k": 0.989, "along_x_y_and_z_at_300_k_w_per_m_k": [1.02, 0.899, 1.05], "by_temperature_w_per_m_k": {"100 K": 0.513, "150 K": 0.712, "200 K": 0.841, "250 K": 0.928, "300 K": 0.989, "400 K": 1.07, "500 K": 1.11, "600 K": 1.14}, "notes_on_the_results": {"cautions": ["In this cell, some interpolated modes away from Γ are imaginary, and are left out."]}}, "dielectric_response": {"method": "Perturbation theory in r²SCAN+rVV10 by our DFT code, on a shifted 2×2×2 mesh, with the ions' part from the harmonic modes at Γ. One soft mode can dominate that part in a cell.", "known_error": "These weren't themselves checked against measurements. In 356 oxide cells both constants were a median 2% above those of a method in VASP, whose static constant erred by about 25% against measured oxides. That one was 1.6 to 1.8 times too high for five of nine films with much La or Zr, and only 0.4 to 0.6 of the four highest measured constants, those of Nb₂O₅, SrTa₂O₆, LaLuO₃ and a bismuth borate.", "electronic_dielectric_constant": 2.78, "static_dielectric_constant": 14.6, "mean_born_charges_e": {"Al": 2.58, "Ca": 2.34, "O": -1.83, "Si": 2.99}}, "run_times": ["r²SCAN+rVV10 relaxation, perturbation theory with a field and Allen–Feldman sums in our DFT code (101 atoms): 413 s on 16 vCPUs (AMD EPYC)."]}